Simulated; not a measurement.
{"formula": "CdIrF6", "space_group": "R-3", "property": "Mössbauer parameters", "of": {"nucleus": "193Ir"}, "method": {"name": "r²SCAN", "program": "dft", "known_error": "These runs use the DFT code's usual PAW data, as the ground state did."}, "notes": ["The hyperfine field rests on the calculated magnetic order, leaves out its orbital and dipolar parts, which can be as large, and isn't given as a value. It has hardly been tested at this nucleus, and may be several times off.", "Spin–orbit coupling is left out, which can move the gradients at and beside Ir. In our tests it moved some heavy elements' by next to nothing, and Bi's in Bi₂Se₃ by over half.", "The gradients are those of the magnetic state, whose order, uneven filling of the orbitals or slight distortion can give a site a gradient or an asymmetry that the structure's symmetry forbids.", "The gradient at Ir depends on how its open d shell is filled, which spin–orbit coupling, left out here, can change. In our tests on four salts of Fe with nearly degenerate d orbitals, the splittings were mostly 1.6 to 3 times too large.", "The remaining notes are on the crystal's structure and ground state.", "The magnetic orders were compared without spin–orbit coupling, which is strong on Ir, and can change which is lowest.", "r²SCAN can choose the wrong magnetic order, or give one to a crystal that really has none."], "caution": "The crystal's structure or ground state is in some doubt; see the notes after the results.", "structure": {"cell": {"a": 5.143, "c": 14.626}, "sites": [["Cd", "3a", 0, 0, 0], ["Ir", "3b", 0, 0, 0.5], ["F", "18f", -0.0081, 0.3008, 0.5784]], "relaxed_in": "r²SCAN", "starting_structure": "a calculated one, made by putting other elements into a structure from the Materials Project or the Crystallography Open Database and relaxing it with the learned potential PET-OMat"}, "values": {"sites": {"Ir": {"isomer_shift_mm_per_s": -1.78, "quadrupole_splitting_mm_per_s": 7.06, "Vzz_1e21_V_per_m2": 45.8, "asymmetry": 0, "Vzz_axis": "along c", "contact_hyperfine_field_T": null}}}, "ground_state": {"method": "r²SCAN", "program": "dft", "energy_above_hull_meV_per_atom": 0, "magnetic_order": "ferromagnetic", "kind_of_order_is_decided_in_this_method": false}, "notes_on_the_results": {"notes": ["The parameters are for atoms at rest. Velocities are for the γ ray of 73 keV. The splitting has the sign of eQVzz, for the ground level's tabulated quadrupole moment Q of +751 mb (Stone, IAEA, INDC(NDS)-0833, 2021).", "At Ir the calculation gives a contact hyperfine field of −47.7 T, counted as positive along the crystal's net spin moment.", "By Löwdin's projections in the DFT code, Ir's d orbitals hold 6.68 electrons, and dxy + dx²−y² − (dxz + dyz)/2 − dz² is +0.62, with z along the axis of Vzz. These counts move charge from anions to cations, so they compare only between sites with like neighbours, and to about 0.03 electron. A positive imbalance makes Vzz more positive, but uneven p orbitals, which aren't counted, often outweigh it.", "The isomer shift is against Ir metal, from the density at the nucleus by a straight line that is fitted to the measured shifts of 7 sites. So few sites make the known error itself unsure, and five of them are complex ions, which we calculated in salts of our own choice.", "The remaining notes are on the crystal's structure and ground state.", "The magnetic order is undecided, since the lowest states are too close to rank with confidence.", "The gap depends on the order: in r²SCAN and on the same k-points, another state, with opposed spins and no net moment, has a gap that is 0.09 eV wider.", "Without a U, the gap in r²SCAN of a compound with moments on an open d shell can be several times too narrow.", "We don't give the band gap with spin–orbit coupling, which is in doubt."]}, "run_times": {"this_property": ["r²SCAN single point with electric field gradients (8 atoms, 392 k-points, spin-polarised): 62 s on 4 vCPUs (Intel Xeon).", "r²SCAN single point (8 atoms, 392 k-points, spin-polarised): 48 s on 4 vCPUs (Intel Xeon).", "Together these used 7.3 vCPU-minutes."]}}